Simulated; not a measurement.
{"formula": "AgRhO3", "space_group": "Pmma", "property": "relaxed structure and formation energy", "method": {"name": "r²SCAN", "program": "dft", "known_error": "On oxides and halides in our tests, it missed measured formation enthalpies by 0.07 eV per atom and volumes by 1% on average. Its competing phases and elements may have used any of our builds. Put on one zero, their energies agreed within 0.13 meV per atom in nine of ten, but about one magnetic run in fifty ended in another state."}, "notes": ["A learned potential took the relaxation's first steps, and DFT finished it. No distortion of lower symmetry was looked for, except any that an order of spins or orbitals brings, so the crystal may be unstable against one.", "The hull is built from a list of measured and predicted phases of these elements, in the same method. Most of those were relaxed by a learned potential and then loosely by DFT, which in a few left the potential's cell as it was.", "In our tests the cohesive energies of 22 transition metals missed by 0.4 eV per atom on average, and a compound carries its elements' errors in proportion.", "The states at the Fermi level are averaged over about 0.1 eV.", "A label such as O1 counts that element's sites, in the structure's order.", "The formation energy is relative to fcc Ag, fcc Rh and O₂ molecules.", "Our list of phases has no other structure of this formula, so none was compared.", "Without a U, r²SCAN can turn an insulating oxide or halide with moments into a metal.", "r²SCAN can give a metal moments that are too large, or that the real one lacks, and can choose the wrong order."], "caution": "Some of these results are doubtful; see the notes after them.", "values": {"formation_energy_eV_per_atom": -0.572, "energy_above_hull_meV_per_atom": 64, "cohesive_energy_eV_per_atom": 3.94, "band_gap_eV": 0.0, "states_at_fermi_level_per_eV_per_atom": 0.57, "unenhanced_sommerfeld_coefficient_mJ_per_K2_per_mol_of_atoms": 1.34, "density_g_per_cm3": 7.39, "volume_Å3_per_atom": 11.63, "magnetic_order": "antiferromagnetic", "kind_of_order_is_decided_in_this_method": false, "net_moment_μB_per_formula_unit": 0.0, "dimensions_of_bonding": 3, "is_polar": false, "nearest_neighbours_Å": {"Rh–O": 1.92, "Ag–O": 2.14}, "neighbours": {"Ag": "6 O (2 at 2.14, 2 at 2.40 and 2 at 2.44 Å) and 2 Ag at 3.05 Å", "Rh": "6 O (2 at 1.92 and 4 at 2.00 Å) [RhO₆ octahedron, angles 81 to 99°]", "O1": "2 Rh at 1.92 Å (140° apart) and 2 Ag at 2.44 Å", "O2": "2 Rh at 2.00 Å and 2 Ag at 2.14 and 2.40 Å"}, "shortest_distances_of_other_pairs_Å": {"Rh–Rh": 3.05, "Ag–Rh": 3.49}, "lowest_mixture_of_other_formulas": [{"formula": "RhO2", "space_group": "P4_2/mnm", "share_of_atoms": 0.6, "formation_energy_eV_per_atom": -0.956, "structure_is_from": "the Materials Project"}, {"formula": "AgO", "space_group": "P2_1/c", "share_of_atoms": 0.4, "formation_energy_eV_per_atom": -0.156, "structure_is_from": "the Materials Project"}], "energy_above_that_mixture_meV_per_atom": 64}, "structure": {"cell": {"a": 7.216, "b": 3.046, "c": 5.292}, "sites": [["Ag", "2e", 0.25, 0, 0.4859], ["Rh", "2b", 0, 0.5, 0], ["O", "2f", 0.25, 0.5, 0.1251], ["O", "4i", 0.0302, 0, 0.7577]], "relaxed_in": "r²SCAN", "before_relaxation": {"source": "a calculated one from the Alexandria database", "space_group": "Pmma", "cell": {"a": 7.3, "b": 3.103, "c": 5.39}, "sites": [["Ag", "2e", 0.25, 0, 0.4855], ["Rh", "2b", 0, 0.5, 0], ["O", "2f", 0.25, 0.5, 0.1252], ["O", "4i", 0.0295, 0, 0.7588]]}}, "notes_on_the_results": {"notes": ["Through its 6 O, Ag shares edges with 2 Ag and 4 Rh, and corners with 2 Ag (Ag–O–Ag 77°) and 4 Rh. Through its 6 O, Rh shares edges with 4 Ag and 2 Rh, and corners with 4 Ag and 2 Rh (Rh–O–Rh 140°).", "The magnetic order is undecided, since the lowest states are too close to rank with confidence."]}, "run_times": {"relaxation_and_ground_state": ["The learned potential PET-MAD, first guess at the structure, which DFT may not use (10 atoms): 9 s on 4 vCPUs (Intel Xeon).", "r²SCAN single point, 8 runs (10 atoms): from 9 s (240 k-points, light settings) to 38 s (90 k-points, spin-polarised) on 4 vCPUs, summing to 2.7 min.", "r²SCAN single point, 5 runs (20 atoms, spin-polarised): from 8 s (128 k-points, light settings) to 17 s (144 k-points, light settings) on 16 vCPUs (AMD EPYC), summing to 62 s.", "r²SCAN relaxation, 3 runs (spin-polarised): from 22 s (10 atoms, 320 k-points, 7 steps) to 35 s (20 atoms, 360 k-points, 5 steps) on 16 vCPUs (AMD EPYC), summing to 80 s.", "r²SCAN single point with band energies (20 atoms, 360 k-points, bands at 198 k-points, spin-polarised): 36 s on 16 vCPUs (AMD EPYC).", "Together these used 59 vCPU-minutes."]}}